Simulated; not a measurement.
{"formula": "Sr2AgRuO6", "space_group": "R3", "property": "magnetic ground state among collinear orders", "method": {"name": "r²SCAN", "program": "dft", "known_error": "On insulators without a U in our tests, it told rightly whether a magnet has a net moment or is an antiferromagnet in 124 of 135, missed measured ordered moments by 0.4 μB on average, and gave an order to 9 of 22 that really have none. Its competing phases and elements may have used one too. Put on one zero, their energies agreed within 0.13 meV per atom in nine of ten, but about one magnetic run in fifty ended in another state."}, "notes": ["The moments are spins alone, and a site's is that within a sphere whose radius is about 0.4 of its atom's shortest bond. That holds only a third to three quarters of a 4d or 5d ion's spin.", "A label such as O1 counts that element's sites, in the structure's order."], "caution": "Some of these results are doubtful; see the notes after them.", "values": {"magnetic_order": "ferrimagnetic", "kind_of_order_is_decided_in_this_method": true, "net_moment_μB_per_formula_unit": 1.0, "magnetisation_T": 0.088, "site_moments_μB": {"Ag": -0.4, "Ru": 1.05, "O1": -0.11, "O2": 0.07}, "list_of_orders": [{"order": "the ground state's order (spins opposed in all of the Ag–Ru pairs at 4.00 Å, all at 4.09 Å and none of the Ru–Ru pairs at 5.64 Å)", "energy_meV_per_magnetic_atom": 0}, {"order": "spins opposed in all of the Ag–Ru pairs at 4.00 Å, none at 4.09 Å and all of the Ru–Ru pairs at 5.64 Å", "energy_meV_per_magnetic_atom": 56}, {"order": "spins opposed in 2/3 of the Ru–Ru pairs at 5.64 Å (0.1 μB on Ag)", "energy_meV_per_magnetic_atom": 123}]}, "structure": {"cell": {"a": 5.796, "c": 13.63}, "sites": [["Ag", "3a", 0, 0, 0], ["Sr", "3a", 0, 0, 0.2524], ["Sr", "3a", 0, 0, 0.7505], ["Ru", "3a", 0, 0, 0.5062], ["O", "9b", 0.0428, 0.6025, 0.2634], ["O", "9b", 0.1087, 0.353, 0.1032]], "relaxed_in": "r²SCAN", "starting_structure": "a calculated one from the Alexandria database"}, "ground_state": {"method": "r²SCAN", "program": "dft", "energy_above_hull_meV_per_atom": 71}, "notes_on_the_results": {"notes": ["By their coarse meshes of k-points, the list's energies can be several meV off.", "The pairs that O bridges at over 140° are Ag–O–Ru at 4.00 Å (150°) and 4.09 Å (157°), all opposed.", "This is the lowest state found from nine collinear starts. The list's distances and energies, per Ru, are from rougher runs with fewer k-points, on the structure relaxed from parallel spins. Some spins of a parallel start turned over by themselves, so there is no relaxed parallel state to compare with. The list leaves out further states, from +132 up.", "Without a U, the gap in r²SCAN of a compound with moments on an open d shell can be several times too narrow.", "The ground state leaves out spin–orbit coupling, which is strong on Ru, and can change or remove the moments, and with them the order and any gap."]}}